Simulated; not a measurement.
{"formula": "La3Pd4Au2", "space_group": "C2/m", "property": "Mössbauer parameters", "of": {"nucleus": "197Au"}, "method": {"name": "r²SCAN", "program": "dft", "known_error": "Those of linear gold(I) were 11 to 38% too small, and those of square-planar gold(III) up to 1.9 mm/s off, most of all where the measured one is near zero."}, "notes": ["Spin–orbit coupling is left out, which can move the gradients at and beside Au. In our tests it moved some heavy elements' by next to nothing, and Bi's in Bi₂Se₃ by over half.", "The line was fitted to shifts from −1.47 to +2.45 mm/s, so one outside that range may be further off."], "structure": {"cell": {"a": 11.358, "b": 4.337, "c": 9.271, "beta": 114.99}, "sites": [["La", "2a", 0, 0, 0], ["La", "4i", 0.3519, 0, 0.3141], ["Pd", "4i", 0.0804, 0, 0.4283], ["Pd", "4i", 0.2893, 0, 0.9467], ["Au", "4i", 0.3641, 0, 0.7054]], "relaxed_in": "r²SCAN", "starting_structure": "a calculated one from the Alexandria database"}, "values": {"sites": {"Au": {"isomer_shift_mm_per_s": null, "quadrupole_splitting_mm_per_s": 2.48, "Vzz_1e21_V_per_m2": 21.7, "asymmetry": 0.69, "Vzz_axis": "at 85° to its shortest bond (to Pd)"}}}, "ground_state": {"method": "r²SCAN", "program": "dft", "energy_above_hull_meV_per_atom": 49, "magnetic_order": "none"}, "notes_on_the_results": {"notes": ["The parameters are for atoms at rest. Velocities are for the γ ray of 77.3 keV. The splitting has the sign of eQVzz, for the ground level's tabulated quadrupole moment Q of +547 mb (Stone, IAEA, INDC(NDS)-0833, 2021).", "At Au the isomer shift comes out as +5.66 mm/s.", "By Löwdin's projections in the DFT code, Au's d orbitals hold 9.66 electrons, and dxy + dx²−y² − (dxz + dyz)/2 − dz² is −0.01, with z along the axis of Vzz. These counts move charge from anions to cations, so they compare only between sites with like neighbours, and to about 0.03 electron. A positive imbalance makes Vzz more positive, but uneven p orbitals, which aren't counted, often outweigh it.", "The isomer shift is against a source in Pt, from the density at the nucleus by a straight line that is fitted to the measured shifts of 12 sites. It misses those by nearly a fifth of their range, so the shift isn't given as a value."]}, "run_times": {"this_property": ["r²SCAN single point with electric field gradients (9 atoms, 1,920 k-points): 4.4 min on 16 vCPUs (Intel Xeon).", "r²SCAN single point with electric field gradients on a coarser k-mesh as a check (9 atoms, 960 k-points): 2.1 min on 4 vCPUs (Intel Xeon).", "r²SCAN single point (9 atoms, 480 k-points): 22 s on 16 vCPUs (AMD EPYC).", "Together these used 85 vCPU-minutes."]}}